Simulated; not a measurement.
{"formula": "Ta2Sb2S7", "space_group": "Imm2", "property": "point defect", "of": {"defect": "interstitial H"}, "method": {"name": "HSE06 supercell at one k-point, with the atoms held where r²SCAN+rVV10 left them after a search in PBEsol, and corrected for its size", "program": "VASP 6.6.1, with our DFT code for the band gap and the permittivities, and pydefect 0.10.1 for the correction", "known_error": "Hydrogen's levels were 0.09 eV from measured ones on average in eight semiconductors."}, "notes": ["Charges from +1 to −1 were calculated, in a supercell of 55 atoms whose images lie 12.2 Å apart. There, at one mean-value k-point, away from Γ, VASP relaxed 13 defect structures with PBEsol, and then, with r²SCAN+rVV10, the best at each charge that the defect held. A relaxation stops, often at its first step in the second functional, once it is predicted to gain under 4 meV more in the first or 8 meV in the second, and that gain is counted. One that runs out of steps may have up to 50 meV left. The size correction (after Kumagai and Oba) uses a static permittivity of 10 to 81 by axis.", "Only its likeliest places were calculated, so a lower one may have been missed. Only the nearest neighbours are listed, so longer bonds may be left out."], "caution": "Some of these results are doubtful; see the notes after them.", "structure": {"cell": {"a": 3.467, "b": 13.276, "c": 12.176}, "sites": [["Ta", "2a", 0, 0, 0], ["Ta", "2b", 0, 0.5, 0.2583], ["Sb", "4d", 0, 0.2009, 0.5314], ["S", "2a", 0, 0, 0.6011], ["S", "4d", 0, 0.1147, 0.8477], ["S", "4d", 0, 0.3072, 0.1767], ["S", "4d", 0, 0.3909, 0.5844]], "relaxed_in": "r²SCAN+rVV10", "starting_structure": "a calculated one from the Alexandria database"}, "values": {"host_band_gap_eV": 0.65, "stable_charges": [1, -1], "further_charges_may_be_stable": true, "transition_levels": [{"charges": "+1/-1", "above_valence_band_eV": 0.62, "below_conduction_band_eV": 0.03}]}, "ground_state": {"method": "r²SCAN+rVV10", "program": "our DFT code", "energy_above_hull_meV_per_atom": 108, "magnetic_order": "none"}, "notes_on_the_results": {"notes": ["VASP then ran HSE06 on three of the defect's structures and on the perfect cell, with the atoms held. Those are the states that were stable in r²SCAN or might become so, and the hybrid hasn't tested any other charge. The valence-band top is the perfect cell's highest level, moved by r²SCAN's step from its k-point to the true top, and the gap of 0.7 eV is HSE06's by our DFT code. These values leave out spin–orbit coupling, which narrows the ground state's gap by 0.02 eV.", "As the Fermi level rises through the gap, the defect's charge goes from +1 to −1. (+1/−1) lies 0.62 eV above the valence-band top and 0.03 eV below the conduction-band bottom. It takes more than one electron at once, but there the charge 0 lies 0.02 eV higher by a hydrogen-like estimate, so near that a negative U isn't shown.", "Counting from the valence-band top, the study from r²SCAN+rVV10's energies, in the same gap, has (+1/−1) at 0.57 eV.", "At a charge of +1, it has 3 Ta at 1.93 to 2.00 Å. At a charge of −1, it has 2 Sb at 2.00 Å.", "The level (+1/−1) lies so near the conduction-band bottom that the charge −1 may not be stable.", "The remaining notes are on the crystal's structure and ground state.", "In r²SCAN+rVV10, a gap as narrow as this crystal's is often half the real one, or less."]}, "run_times": {"this_property": ["Our DFT code, r²SCAN single point, 2 runs (11 atoms): 8 s (48 k-points) and 16 s (135 k-points) on 4 vCPUs (AMD EPYC).", "Our DFT code, r²SCAN single point with band energies (11 atoms, 81 k-points, bands at 102 k-points): 15 s on 16 vCPUs (AMD EPYC).", "Our DFT code, r²SCAN single point with band energies, 2 runs (11 atoms, 81 k-points): 17 s (bands at 4 k-points) and 24 s (bands at 41 k-points) on 4 vCPUs.", "Our DFT code, HSE06 single point with band energies (11 atoms, 81 k-points, bands at 7 k-points): 3.1 min on 16 vCPUs (Intel Xeon).", "Our DFT code, HSE06 single point (11 atoms, 81 k-points): 1.7 min on 16 vCPUs (Intel Xeon).", "Our DFT code, r²SCAN DFPT Γ-point phonons, permittivity and Born charges with their ground state (11 atoms, 135 k-points, further k-points of its own for the field's response): 3.1 min on 16 vCPUs (Intel Xeon).", "Our DFT code, r²SCAN DFPT Γ-point phonons with their ground state (11 atoms, 640 k-points): 7.6 min on 16 vCPUs (Intel Xeon).", "pydefect, finite-size charge corrections, 15 runs: 2 to 3 s each on 4 vCPUs (AMD EPYC), summing to 35 s.", "Its runs, timed or not, include those on the perfect crystal, and the semilocal search for the defect's structures."]}}